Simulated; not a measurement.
{"formula": "KSnCl3", "space_group": "R3c", "property": "spin–orbit splittings at the band edges", "method": {"name": "r²SCAN with spin–orbit coupling", "program": "dft", "known_error": "In our tests on 11 semiconductors with no atom heavier than tellurium, r²SCAN's split-off energies were typically 5% under the measured ones (in Carrier and Wei, arXiv:cond-mat/0403409), while its gaps are usually too narrow, and its spin splittings have had only one test against measurement (Sakano et al., arXiv:1205.3005)."}, "notes": ["The bands, and so the gap, were made self-consistent with spin–orbit coupling, with no atom moved.", "Coordinates of k are in the reciprocal axes of the conventional cell.", "The remaining notes are on the crystal's structure and ground state.", "The gap of a halide in r²SCAN+rVV10 is typically 25 to 35% too narrow, by our tests.", "With spin–orbit coupling a gap in r²SCAN+rVV10 is usually too narrow, so it needn't be nearer the real one than the gap without."], "caution": "The crystal's structure or ground state is in some doubt; see the notes after the results.", "values": {"r²SCAN_gap_without_the_coupling_eV": 3.75, "r²SCAN_gap_with_the_coupling_eV": 3.52, "valence_top_at": "near k = (0.01, 0.01, 0.01)", "conduction_bottom_at": "near k = (0.08, 0.01, 0.03)", "valence_spin_splitting_meV": 5, "valence_spin_splitting_coefficient_α_eV_Å": 0.15, "conduction_spin_splitting_meV": 90, "conduction_spin_splitting_coefficient_α_eV_Å": 0.57}, "structure": {"cell": {"a": 8.018, "c": 16.477}, "sites": [["K", "6a", 0, 0, 0], ["Sn", "6a", 0, 0, 0.244], ["Cl", "18b", 0.0834, 0.4, 0.3168]], "relaxed_in": "r²SCAN+rVV10", "starting_structure": "a calculated one, made by putting other elements into a structure from the Materials Project or the Crystallography Open Database and relaxing it with the learned potential PET-OMat"}, "ground_state": {"method": "r²SCAN+rVV10", "program": "dft", "energy_above_hull_meV_per_atom": 26, "magnetic_order": "none"}, "notes_on_the_results": {"notes": ["Without the coupling, the conduction edge at Γ has three levels within 736 meV. With it, the second pair of levels there lies 359 meV higher than the first, and the third 945 meV higher. The closest fit to one threefold level has a split-off energy of 442 meV. That doesn't count as a value, since levels so far apart may be unrelated, and fit by chance.", "Without the coupling, the valence edge isn't a threefold level that lies clear of the other bands, so it gets no split-off energy.", "Spins at the valence edge: the band's two branches lie 5.1 meV apart. The edge lies 0.017 Å⁻¹ from Γ, where time reversal makes them meet, and 1.6 meV higher than the band there. Near Γ they part by 2αk, with a linear coefficient α of 0.15 eV Å across [0 0 1] and next to nothing along it. The spins circle round the point at right angles to k, in Rashba's pattern. Their component along any one axis makes up at most 50% of their squared length, with each direction of k weighted by its splitting squared. Rashba's pattern makes up 100% of the spins' squared length, with the same weights.", "Spins at the conduction edge: the band's two branches lie 90 meV apart. The edge lies 0.083 Å⁻¹ from Γ, where time reversal makes them meet, and 25 meV lower than the band there. Near Γ they part by 2αk, with a linear coefficient α of 0.57 eV Å across [0 0 1] and next to nothing along it. The two branches carry next to no spin. What they have is about 2% of a full spin, and its share on one axis, 50%, doesn't count.", "The remaining notes are on the crystal's structure and ground state.", "The crystal's relaxation moved far from the starting structure.", "Another structure of this formula, one built by analogy in space group Pnma, lies 24 meV per atom below the crystal."]}, "run_times": {"this_property": ["r²SCAN single point, 2 runs (10 atoms): 11 s (50 k-points) and 22 s (175 k-points) on 4 vCPUs (Intel Xeon).", "r²SCAN single point with band energies, 2 runs (10 atoms, 50 k-points): 18 s (bands at 11 k-points) and 39 s (bands at 42 k-points) on 4 vCPUs (Intel Xeon).", "r²SCAN+SOC single point with band energies (10 atoms, 50 k-points, with a search for the band edges over many further k-points): 19 s on 16 vCPUs (AMD EPYC).", "Together these used 11 vCPU-minutes."]}}